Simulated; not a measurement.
{"formula": "Co3(PO4)2", "space_group": "P2_1/c", "property": "electric field gradients and quadrupole couplings", "method": {"name": "r²SCAN+U (U = 2.3 eV on Co)", "program": "dft", "known_error": "In our tests on 74 crystals, none a known magnet or with a U, 83 quadrupole couplings lay typically 10% from the measured ones, but small ones can be far off, and in four salts with nearly degenerate d orbitals Fe's Mössbauer splittings were mostly 1.6 to 3 times too large."}, "notes": ["The gradients are for atoms at rest. Vzz is the tensor's principal value of largest size. A coupling is the size of eQVzz/h, for the isotope's tabulated quadrupole moment Q (Stone, IAEA, INDC(NDS)-0833, 2021). A site's number counts its element's sites in the structure's order.", "The gradients are those of the magnetic state, whose order, uneven filling of the orbitals or slight distortion can give a site a gradient or an asymmetry that the structure's symmetry forbids. Where it makes a site's atoms differ, the largest is given. An NQR line leaves out the hyperfine field of that order, which would split it.", "The remaining notes are on the crystal's structure and ground state.", "In our tests on oxides, the gap in r²SCAN with a U missed measured ones by 0.5 eV on average, and was about as often too wide as too narrow.", "r²SCAN+U can choose the wrong magnetic order, or give one to a crystal that really has none."], "caution": "The crystal's structure or ground state is in some doubt; see the notes after the results.", "values": {"sites": {"Co1": {"Vzz_1e21_V_per_m2": 9.03, "asymmetry": 0.71, "Vzz_axis": "at 64° to its shortest bond (to O)", "isotope": "59Co", "quadrupole_coupling_size_MHz": 91.7, "highest_NQR_line_MHz": 18.6}, "Co2": {"Vzz_1e21_V_per_m2": -6.6, "asymmetry": 0.32, "Vzz_axis": "at 20° to its shortest bond (to O)", "isotope": "59Co", "quadrupole_coupling_size_MHz": 67.0, "highest_NQR_line_MHz": 14.2}, "P": {"Vzz_1e21_V_per_m2": -1.0, "asymmetry": 0.53}, "O1": {"Vzz_1e21_V_per_m2": 8.31, "asymmetry": 0.71, "isotope": "17O", "quadrupole_coupling_size_MHz": 5.14, "highest_NQR_line_MHz": 1.43}, "O2": {"Vzz_1e21_V_per_m2": 8.71, "asymmetry": 0.74, "isotope": "17O", "quadrupole_coupling_size_MHz": 5.39, "highest_NQR_line_MHz": 1.49}, "O3": {"Vzz_1e21_V_per_m2": 8.88, "asymmetry": 0.27, "isotope": "17O", "quadrupole_coupling_size_MHz": 5.49, "highest_NQR_line_MHz": 1.63}, "O4": {"Vzz_1e21_V_per_m2": 9.11, "asymmetry": 0.71, "isotope": "17O", "quadrupole_coupling_size_MHz": 5.64, "highest_NQR_line_MHz": 1.56}}}, "structure": {"cell": {"a": 5.071, "b": 8.379, "c": 8.824, "beta": 120.94}, "sites": [["Co", "2a", 0, 0, 0], ["Co", "4e", 0.0224, 0.1393, 0.6153], ["P", "4e", 0.3393, 0.695, 0.3021], ["O", "4e", 0.1903, 0.6371, 0.7432], ["O", "4e", 0.1893, 0.58, 0.1427], ["O", "4e", 0.2697, 0.6428, 0.4444], ["O", "4e", 0.3132, 0.197, 0.125]], "relaxed_in": "r²SCAN+U (U = 2.3 eV on Co)", "starting_structure": "a measured one from the Crystallography Open Database"}, "ground_state": {"method": "r²SCAN+U", "program": "dft", "energy_above_hull_meV_per_atom": 0, "magnetic_order": "antiferromagnetic"}, "notes_on_the_results": {"notes": ["By Löwdin's projections, Co1's d orbitals hold 7.19 electrons, and dxy + dx²−y² − (dxz + dyz)/2 − dz² is +0.30, with z along the axis of Vzz; Co2's d orbitals hold 7.23 electrons, and dxy + dx²−y² − (dxz + dyz)/2 − dz² is −0.24, with z along the axis of Vzz. These counts move charge from anions to cations, so they compare only between sites with like neighbours, and to about 0.03 electron. A positive imbalance makes Vzz more positive, but uneven p orbitals, which aren't counted, often outweigh it.", "The remaining notes are on the crystal's structure and ground state.", "The electrons with a U may settle in several states, and this is the lowest that a search found in this cell."]}, "run_times": {"this_property": ["r²SCAN+U single point with electric field gradients (52 atoms, 72 k-points, spin-polarised): 53 s on 16 vCPUs (AMD EPYC).", "r²SCAN+U single point (52 atoms, 72 k-points, spin-polarised): 75 s on 16 vCPUs (AMD EPYC).", "Together these used 34 vCPU-minutes."]}}